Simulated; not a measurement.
{"material": "amorphous SiO₂/largely crystalline HfO₂ with an oxide layer of 75% Pb and 25% Cs", "family": "dipole layers between amorphous silica and largely crystalline hafnia", "design": {"dopant": "Cs", "codopant": "Pb", "share": 75}, "added_cations_1e14_per_cm2": {"Cs": 1.81, "Pb": 5.44}, "method": "Learned potentials made this structure. NEP89 quenched the two films, and PET-MAD relaxed them, and then, with every mass set to 25 u, melted the middle of the stack at 5000 K, held it at 3200 K for 4.5 ps, cooled it to 1400 K in 9 ps and then to 100 K, and relaxed it. r²SCAN at 500 eV (PAW, Γ point, dipole correction) then relaxed it for up to 12 steps, towards 0.12 eV/Å. Atoms tagged 0 stayed where the potentials put them, and those tagged 2 moved as one body. The undoped stacks' and crystalline oxides' values were calculated beforehand in the DFT code, with the same PAW files. A threshold shift is the vacuum step of a blank, which is the same stack with a layer of HfO₂, less this stack's.", "check_against_measurements": "This method missed its check: for six elements, differences between mean shifts were 0.32 V off, where 0.25 was allowed and predicting no change gives 0.44. That supports a large change's direction, and not its size. The other quantities are unchecked. No measured shift was compared for Cs. No measured shift was compared for Pb.", "limits": "There is no silicon channel, gate metal or fixed charge, and the layer was put at the interface by hand. The potentials have no explicit long-range electrostatics. PET-MAD's energies favour large dipoles more than r²SCAN's do, so it probably exaggerates differences between layers. The slab's free faces can set its gap. The melt's height is fixed by an assumed volume for each oxide, which the added thickness mostly repeats.", "note": "This is one small glass. Its step scatters from glass to glass by 0.6 to 1.2 V, depending on the layer, so only the mean of many is a prediction. A state's shares are as the DFT code divides it among the atoms, and another division would give other shares.", "zero_of_the_shifts": "The blank only adds HfO₂ to HfO₂, which should shift nothing, yet its vacuum step lies 0.26 ± 0.05 V from that of the stack with no layer, for an unknown cause. So the zero of these shifts is unsure by about that much, and those from the blank were mostly more negative than the measured ones.", "threshold_shift_of_all_cells_V": {"mean": -1.32, "standard_error": 0.08, "cells": 127, "mean_from_the_stack_with_no_layer": -1.052}, "r2SCAN": {"vacuum_step_hafnia_less_silica_eV": -1.381, "slab_gap_eV": 3.204, "highest_filled_state_shares": {"O": 0.71, "Si": 0.03, "Hf": 0.01, "Pb": 0.26, "Cs": 0.0}, "lowest_empty_state_shares": {"O": 0.35, "Si": 0.01, "Hf": 0.04, "Pb": 0.56, "Cs": 0.05}, "threshold_shift_V": 0.365, "largest_force_left_eV_per_angstrom": 0.085, "dopants": {"Cs": {"effective_coordination_number": 5.46, "oxygen_bond_angstrom": 3.068, "share_of_its_oxygens_on_Si": 0.27, "share_of_its_oxygens_on_Hf": 0.73}, "Pb": {"effective_coordination_number": 3.06, "oxygen_bond_angstrom": 2.296, "share_of_its_oxygens_on_Si": 0.41, "share_of_its_oxygens_on_Hf": 0.65}}, "Si_O_Si_bridges": 45, "oxygens_on_one_Si": 6, "O_O_bonds": 0}, "structure_from_the_learned_potentials": {"cell_angstrom": [10.5, 10.5, 30.0], "elements": "O Si O O O Si Si Si Si O O Si O O O O Si O O O O O O Si O Si O O O O O Si O O O O Si O O Si O O Si O Si Si O O O Si Si Si Si O Si Si O Si O O O Si Si O O O O O O O O O O Hf O O O Hf Hf Hf O O O Hf O O O O Hf Hf Hf Hf O Hf Hf O O O O O Hf Hf O O O Hf Hf Hf O O O O O O O Hf O O O O O O O Hf O O Hf Hf Hf O O Hf O O O O Hf O O O O O O Hf O O Pb O O O Pb Cs Pb Pb Pb Cs O Pb O", "tags": "100111011111110000011000110101110111101010111000010100011101000001110001222211122121211111112122112221212221222211121112211212122111221122112212111111111111111", "positions_angstrom": [[3.822, 9.051, 14.75], [4.524, 10.298, 5.936], [1.972, 4.996, 6.482], [3.511, 0.136, 9.983], [1.485, 3.522, 10.178], [3.938, 1.376, 10.976], [3.104, 3.962, 7.052], [10.109, 6.161, 12.152], [5.397, 8.347, 11.1], [0.814, 8.454, 10.539], [5.482, 1.282, 11.6], [0.52, 8.844, 12.095], [4.423, 9.057, 12.186], [6.568, 5.845, 13.16], [4.598, 0.019, 7.574], [3.506, 0.895, 5.273], [0.924, 6.164, 6.947], [7.426, 4.479, 6.329], [9.435, 8.549, 8.646], [9.061, 5.163, 12.907], [6.928, 7.997, 11.652], [1.912, 10.171, 6.878], [0.801, 6.593, 8.516], [9.848, 1.529, 6.28], [1.076, 5.516, 12.343], [6.484, 6.377, 11.632], [3.828, 8.836, 5.712], [7.89, 1.0, 12.205], [4.62, 3.964, 6.385], [7.677, 4.227, 15.04], [3.362, 4.923, 11.296], [10.408, 7.525, 9.508], [3.237, 8.404, 8.231], [7.3, 2.73, 10.222], [5.024, 6.757, 11.02], [3.004, 4.486, 13.915], [3.317, 8.546, 13.308], [7.57, 10.186, 7.529], [10.018, 1.818, 10.772], [2.565, 8.672, 6.756], [10.006, 10.086, 12.213], [9.697, 3.078, 6.687], [6.859, 2.143, 11.646], [3.151, 6.946, 13.149], [2.703, 5.455, 12.673], [2.15, 1.126, 6.156], [9.974, 0.565, 7.594], [9.91, 5.659, 6.563], [6.497, 2.114, 6.916], [2.996, 3.972, 10.004], [7.138, 0.727, 6.346], [9.166, 0.595, 11.242], [8.919, 4.444, 7.035], [8.658, 4.427, 8.654], [4.135, 9.626, 8.859], [7.336, 4.198, 9.538], [5.411, 9.012, 9.649], [7.6, 4.621, 13.487], [6.092, 4.233, 8.531], [1.853, 9.189, 12.935], [2.488, 2.455, 7.052], [8.942, 10.105, 8.412], [6.124, 3.7, 6.988], [1.508, 7.546, 6.273], [8.492, 1.073, 5.501], [7.226, 5.344, 10.665], [8.518, 10.449, 9.924], [9.714, 6.488, 10.597], [3.309, 4.565, 8.518], [6.03, 0.002, 5.4], [0.724, 1.404, 5.423], [4.034, 2.708, 10.084], [3.553, 2.726, 22.909], [5.303, 3.843, 23.19], [0.056, 5.253, 22.708], [5.296, 5.214, 24.659], [5.563, 2.479, 17.432], [7.016, 10.192, 20.536], [6.966, 5.306, 20.666], [7.056, 1.26, 24.3], [7.054, 0.003, 22.718], [8.575, 2.994, 17.35], [1.802, 10.463, 24.672], [5.13, 2.843, 19.313], [7.051, 7.977, 22.901], [7.319, 9.154, 18.906], [1.786, 9.636, 20.911], [5.469, 2.021, 14.63], [1.809, 8.074, 19.158], [3.725, 10.488, 20.483], [0.114, 5.568, 20.607], [1.791, 3.16, 19.071], [3.542, 5.254, 22.709], [8.912, 2.889, 19.354], [8.807, 3.841, 23.193], [8.8, 5.216, 24.66], [5.577, 1.091, 20.186], [5.454, 6.468, 20.264], [8.809, 10.464, 24.67], [5.304, 10.464, 24.673], [5.301, 9.094, 23.2], [3.619, 5.643, 20.496], [3.55, 0.002, 22.716], [3.2, 1.745, 19.588], [0.056, 2.726, 22.911], [3.547, 6.505, 24.294], [1.804, 3.844, 23.197], [10.377, 0.069, 20.53], [0.055, 0.004, 22.712], [0.05, 7.978, 22.904], [5.307, 2.406, 24.72], [1.796, 7.657, 24.724], [8.903, 4.039, 21.097], [3.661, 4.213, 19.021], [1.766, 3.7, 17.173], [3.555, 1.257, 24.3], [8.491, 1.132, 20.242], [8.854, 9.225, 21.086], [1.865, 6.775, 20.882], [1.806, 2.406, 24.727], [5.301, 7.654, 24.722], [7.017, 3.818, 19.311], [0.34, 1.76, 19.522], [7.048, 6.507, 24.289], [1.712, 8.139, 17.046], [7.046, 5.252, 22.704], [6.967, 2.484, 16.063], [8.802, 9.094, 23.196], [0.056, 1.255, 24.3], [1.752, 4.17, 20.912], [5.258, 9.263, 21.11], [8.908, 7.91, 19.058], [7.058, 2.727, 22.906], [8.797, 7.656, 24.721], [10.403, 4.279, 19.013], [0.197, 6.821, 18.995], [1.799, 9.094, 23.197], [3.549, 7.977, 22.91], [3.165, 6.641, 18.729], [5.216, 4.032, 21.114], [1.8, 5.214, 24.671], [8.805, 2.407, 24.727], [8.621, 6.519, 20.493], [0.049, 6.508, 24.294], [10.444, 9.366, 18.95], [3.403, 9.477, 18.808], [9.568, 5.052, 16.761], [8.382, 6.85, 17.487], [10.219, 7.628, 12.871], [7.616, 0.715, 15.653], [6.211, 0.002, 14.07], [9.648, 9.19, 15.558], [3.259, 2.34, 14.441], [2.761, 5.602, 16.7], [2.696, 9.969, 16.613], [5.608, 7.654, 17.215], [2.957, 1.51, 12.243], [0.851, 2.786, 12.091], [7.001, 3.352, 12.691]]}, "structure_after_r2SCAN": {"cell_angstrom": [10.5, 10.5, 30.0], "elements": "O Si O O O Si Si Si Si O O Si O O O O Si O O O O O O Si O Si O O O O O Si O O O O Si O O Si O O Si O Si Si O O O Si Si Si Si O Si Si O Si O O O Si Si O O O O O O O O O O Hf O O O Hf Hf Hf O O O Hf O O O O Hf Hf Hf Hf O Hf Hf O O O O O Hf Hf O O O Hf Hf Hf O O O O O O O Hf O O O O O O O Hf O O Hf Hf Hf O O Hf O O O O Hf O O O O O O Hf O O Pb O O O Pb Cs Pb Pb Pb Cs O Pb O", "tags": "100111011111110000011000110101110111101010111000010100011101000001110001222211122121211111112122112221212221222211121112211212122111221122112212111111111111111", "positions_angstrom": [[3.88, 9.028, 14.673], [4.524, 10.298, 5.936], [1.972, 4.996, 6.482], [3.487, 0.119, 9.966], [1.51, 3.498, 10.219], [3.961, 1.35, 10.942], [3.104, 3.962, 7.052], [10.164, 6.102, 12.112], [5.425, 8.318, 11.046], [0.817, 8.451, 10.521], [5.519, 1.206, 11.488], [0.529, 8.812, 12.08], [4.419, 9.007, 12.111], [6.664, 5.862, 13.132], [4.598, 0.019, 7.574], [3.506, 0.895, 5.273], [0.924, 6.164, 6.947], [7.426, 4.479, 6.329], [9.435, 8.549, 8.646], [9.116, 5.083, 12.836], [6.964, 8.002, 11.598], [1.912, 10.171, 6.878], [0.801, 6.593, 8.516], [9.848, 1.529, 6.28], [1.126, 5.466, 12.354], [6.546, 6.378, 11.596], [3.828, 8.836, 5.712], [7.917, 1.016, 12.198], [4.62, 3.964, 6.385], [7.723, 4.085, 14.915], [3.402, 4.943, 11.241], [10.409, 7.523, 9.498], [3.237, 8.404, 8.231], [7.331, 2.688, 10.164], [5.08, 6.725, 10.982], [3.091, 4.378, 13.83], [3.345, 8.498, 13.255], [7.57, 10.186, 7.529], [10.071, 1.799, 10.802], [2.565, 8.672, 6.756], [10.008, 10.048, 12.221], [9.697, 3.078, 6.687], [6.86, 2.111, 11.587], [3.204, 6.892, 13.143], [2.762, 5.406, 12.645], [2.15, 1.126, 6.156], [9.974, 0.565, 7.594], [9.91, 5.659, 6.563], [6.497, 2.114, 6.916], [3.011, 3.957, 9.995], [7.138, 0.727, 6.346], [9.198, 0.586, 11.25], [8.919, 4.444, 7.035], [8.658, 4.427, 8.654], [4.135, 9.626, 8.859], [7.343, 4.173, 9.526], [5.428, 9.006, 9.611], [7.64, 4.572, 13.396], [6.092, 4.233, 8.531], [1.873, 9.137, 12.912], [2.488, 2.455, 7.052], [8.942, 10.105, 8.412], [6.124, 3.7, 6.988], [1.508, 7.546, 6.273], [8.492, 1.073, 5.501], [7.274, 5.331, 10.643], [8.541, 10.458, 9.927], [9.751, 6.454, 10.573], [3.309, 4.565, 8.518], [6.03, 0.002, 5.4], [0.724, 1.404, 5.423], [4.046, 2.695, 10.068], [3.552, 2.453, 22.642], [5.302, 3.57, 22.923], [0.055, 4.98, 22.441], [5.295, 4.94, 24.392], [5.528, 2.309, 17.135], [7.021, 9.94, 20.262], [6.985, 5.028, 20.403], [7.055, 0.987, 24.032], [7.052, -0.27, 22.45], [8.647, 2.787, 17.123], [1.801, 10.19, 24.404], [5.131, 2.599, 19.037], [7.049, 7.704, 22.633], [7.36, 8.93, 18.629], [1.794, 9.354, 20.648], [5.644, 1.858, 14.359], [1.826, 7.809, 18.914], [3.734, 10.244, 20.214], [0.13, 5.314, 20.363], [1.796, 2.9, 18.822], [3.54, 4.98, 22.441], [8.944, 2.621, 19.118], [8.806, 3.568, 22.926], [8.799, 4.943, 24.393], [5.591, 0.807, 19.819], [5.479, 6.206, 20.063], [8.807, 10.191, 24.402], [5.302, 10.191, 24.406], [5.3, 8.821, 22.933], [3.641, 5.385, 20.258], [3.549, -0.271, 22.449], [3.219, 1.52, 19.366], [0.054, 2.453, 22.644], [3.546, 6.232, 24.026], [1.802, 3.571, 22.929], [10.378, -0.202, 20.26], [0.054, -0.269, 22.445], [0.048, 7.705, 22.636], [5.306, 2.133, 24.452], [1.794, 7.384, 24.456], [8.906, 3.759, 20.841], [3.661, 3.991, 18.735], [1.776, 3.442, 16.924], [3.553, 0.984, 24.032], [8.511, 0.863, 19.995], [8.858, 8.948, 20.821], [1.863, 6.505, 20.643], [1.805, 2.133, 24.46], [5.3, 7.381, 24.454], [7.03, 3.533, 19.06], [0.355, 1.497, 19.274], [7.047, 6.234, 24.022], [1.735, 7.834, 16.801], [7.045, 4.979, 22.437], [7.035, 2.298, 15.878], [8.8, 8.821, 22.929], [0.054, 0.982, 24.033], [1.77, 3.9, 20.665], [5.258, 9.019, 20.838], [8.911, 7.64, 18.835], [7.056, 2.454, 22.639], [8.796, 7.383, 24.453], [10.431, 4.03, 18.776], [0.206, 6.572, 18.75], [1.798, 8.821, 22.93], [3.548, 7.704, 22.642], [3.241, 6.446, 18.539], [5.214, 3.755, 20.842], [1.799, 4.941, 24.403], [8.803, 2.134, 24.459], [8.636, 6.242, 20.264], [0.048, 6.235, 24.026], [10.442, 9.116, 18.679], [3.368, 9.286, 18.517], [9.665, 4.829, 16.553], [8.36, 6.544, 17.31], [10.248, 7.571, 12.833], [7.682, 0.509, 15.562], [6.347, -0.2, 13.935], [9.564, 8.876, 15.462], [3.435, 2.211, 14.414], [2.887, 5.314, 16.518], [2.53, 9.775, 16.41], [5.592, 7.539, 16.998], [3.011, 1.479, 12.232], [0.911, 2.737, 12.139], [6.948, 3.385, 12.556]]}, "run_times": ["melt and quench of 2 cells with the learned potential PET-MAD, 64 runs (159 atoms): 3,173 to 6,071 s each on 4 vCPUs (AMD EPYC).", "r²SCAN relaxation, 127 runs (159 atoms): 117 to 1,198 s each on 16 vCPUs (AMD EPYC, Intel Xeon).", "HSE06 single point, 4 runs (159 atoms): 474 to 796 s each on 16 vCPUs (AMD EPYC, Intel Xeon)."]}